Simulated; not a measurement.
{"formula": "AgIn5S8", "space_group": "F-43m", "property": "point defect", "of": {"defect": "S on In's site", "site": ["In", "16e", 0.6309, 0.6309, 0.6309]}, "method": {"name": "HSE06 supercell at one k-point, with the atoms held where r²SCAN left them after a search in PBEsol, and corrected for its size", "program": "VASP 6.6.1, with our DFT code for the band gap and the permittivities, and pydefect 0.10.1 for the correction"}, "notes": ["VASP then ran HSE06 on one of the defect's structures and on the perfect cell, with the atoms held. Those are the states that were stable in r²SCAN or might become so, and the hybrid hasn't tested any other charge. The valence-band top is the perfect cell's highest level, moved by r²SCAN's step from its k-point to the true top, and the gap of 0.9 eV is HSE06's by our DFT code.", "Only the nearest neighbours are listed, so longer bonds may be left out.", "A shallow level's depth isn't the hybrid's own, since the model takes its mass and permittivity from the study in r²SCAN.", "The remaining notes are on the crystal's structure and ground state.", "r²SCAN puts Cu's and Ag's filled d levels too high, so such a compound's gap is typically 0.6 to 1.1 eV too narrow, and can close."], "caution": "Some of these results are doubtful; see the notes after them.", "structure": {"cell": {"a": 10.882}, "sites": [["Ag", "4a", 0, 0, 0], ["In", "4c", 0.25, 0.25, 0.25], ["In", "16e", 0.6309, 0.6309, 0.6309], ["S", "16e", 0.3839, 0.3839, 0.3839], ["S", "16e", 0.8676, 0.8676, 0.8676]], "relaxed_in": "r²SCAN", "starting_structure": "a calculated one from the Materials Project"}, "values": {"host_band_gap_eV": 0.95, "stable_charges": [1, 0], "further_charges_may_be_stable": true, "transition_levels": [{"charges": "+1/0", "above_valence_band_eV": 0.94, "below_conduction_band_eV": 0.01, "kind": "shallow donor"}]}, "ground_state": {"method": "r²SCAN", "program": "our DFT code", "energy_above_hull_meV_per_atom": 0, "magnetic_order": "none"}, "notes_on_the_results": {"notes": ["Charges from +3 to +1 were calculated, in a supercell of 56 atoms whose images lie 10.9 Å apart. There, at one mean-value k-point, away from Γ, VASP relaxed eleven defect structures with PBEsol, and then, with r²SCAN, the best at each charge that the defect held. A relaxation stops, often at its first step in the second functional, once it is predicted to gain under 4 meV more in the first or 8 meV in the second, and that gain is counted. One that runs out of steps may have up to 50 meV left. The size correction (after Kumagai and Oba) uses a static permittivity of 12.8, from our DFT code's perturbation theory with r²SCAN. That functional gives this crystal a direct gap of only 0.51 eV, so the permittivity is a rough one, from a coarse k-mesh that avoids the points of high symmetry. Of two sites it is on the one that is lowest at a charge of +3, by 0.44 eV in PBEsol. Its other charges were started only there, and on another site its levels may differ.", "As the Fermi level rises through the gap, the defect's charge goes from +1 to 0. (+1/0) is shallow: no supercell had that charge, and a hydrogen-like model with a calculated band mass of 0.14 free-electron masses binds it by roughly 0.011 eV. No negative state was found to be stable in the gap.", "Counting from the valence-band top, the study from r²SCAN's energies, in the same gap, has (+1/0) shallow, about 0.011 eV from the conduction-band bottom by a hydrogen-like model.", "At a charge of +1, it has 3 S at 2.19 Å, where In had 6 S at 2.58 to 2.70 Å (of which 3 S are now 2.94 to 2.96 Å away), and lies 0.4 Å off the site.", "No run was made at a charge of 0, so a deeper state there isn't ruled out. No run was made at a negative charge, since the search stops where PBEsol shows no level of the defect's own for more electrons, so such a state isn't ruled out.", "The remaining notes are on the crystal's structure and ground state.", "Learned potentials relaxed some other structures of this formula and put them higher, and DFT didn't calculate them, so one may still be lower."], "on_the_method": {"known_error": "This sort of defect wasn't checked systematically, but donors' levels deeper than 0.1 eV were 0.3 eV from measured ones on average, and anion vacancies' 0.5 eV."}}, "run_times": {"this_property": ["Our DFT code, r²SCAN single point (14 atoms, 3×3×3 k-mesh): 5 s on 4 vCPUs (AMD EPYC 9R45).", "Our DFT code, HSE06 single point with band energies (14 atoms, 4×4×4 k-mesh, bands at 1 k-point): 77 s on 16 vCPUs (Intel Xeon).", "Our DFT code, HSE06 single point (14 atoms, 4×4×4 k-mesh): 43 s on 16 vCPUs (Intel Xeon).", "Our DFT code, r²SCAN single point with band energies (14 atoms, 4×4×4 k-mesh, bands at 4 k-points): 20 s on 4 vCPUs (Intel Xeon).", "Our DFT code, r²SCAN DFPT permittivity and Born charges with their ground state (14 atoms, 3×3×3 k-mesh): 5.4 min on 4 vCPUs (Intel Xeon).", "Our DFT code, r²SCAN DFPT Γ-point phonons with their ground state (14 atoms, 3×3×3 k-mesh): 10 min on 16 vCPUs (Intel Xeon).", "pydefect, finite-size charge corrections, 13 runs: 2 to 3 s each on 4 vCPUs (Intel Xeon), summing to 27 s.", "Its runs, timed or not, include those on the perfect crystal, and the semilocal search for the defect's structures."]}}